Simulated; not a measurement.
{"formula": "K2Y2HfSe6", "space_group": "C2/m", "property": "Bader charges", "method": {"name": "r²SCAN+rVV10, with Bader's analysis of the density", "program": "our DFT code", "known_error": "In our tests on over 100 crystals, our DFT code's and VASP's mean charges of an element differed by 0.01 e in the median, and by about 0.3 e at most, in perchlorates, where our DFT code's match a calculation with all the electrons."}, "notes": ["A Bader charge is not an oxidation state: in a salt it's usually smaller, and in an alloy it also counts how the atoms share the space.", "Our own script averages the atoms' charges, and gives any maximum of the density on a bond between two like atoms of a non-metal or metalloid to those atoms.", "The values leave out spin–orbit coupling.", "The remaining notes are on the crystal's structure and ground state.", "The gap in r²SCAN+rVV10 is typically 20 to 30% too narrow, by our tests.", "With spin–orbit coupling a gap in r²SCAN+rVV10 is usually too narrow, so it needn't be nearer the real one than the gap without."], "structure": {"cell": {"a": 7.016, "b": 12.061, "c": 8.052, "beta": 107.45}, "sites": [["K", "4g", 0, 0.1714, 0], ["Y", "4h", 0, 0.3331, 0.5], ["Hf", "2c", 0, 0, 0.5], ["Se", "4i", 0.2459, 0, 0.299], ["Se", "8j", 0.2287, 0.1573, 0.7026]], "relaxed_in": "r²SCAN+rVV10", "starting_structure": "a calculated one from the Alexandria database"}, "values": {"mean_charges_e": {"K": 0.81, "Y": 1.96, "Hf": 2.15, "Se": -1.28}, "mean_basin_volumes_Å3": {"K": 22.0, "Y": 15.0, "Hf": 13.4, "Se": 38.4}}, "ground_state": {"method": "r²SCAN+rVV10", "program": "our DFT code", "energy_above_hull_meV_per_atom": 14, "magnetic_order": "none"}, "notes_on_the_results": {"notes": ["The basins leave out 2% of the cell, where the density is under 0.001 electrons per bohr³."]}, "run_times": {"this_property": ["Our DFT code, r²SCAN+rVV10 single point with Bader charges (11 atoms, 108 k-points): 19 s on 16 vCPUs (Intel Xeon)."]}}